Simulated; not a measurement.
{"formula": "KLiMnO2", "space_group": "C2/m", "property": "refractive index and optical absorption", "method": {"name": "r²SCAN+U by independent particles, moved to HSE06's gap, without excitons, local fields, phonons or spin–orbit coupling", "program": "dft", "known_error": "We have no test on magnets, and in our tests on 54 other crystals with direct gaps over 1.2 eV, it missed the refractive index measured below the gap by 3% on average."}, "notes": ["In a magnet one shift for all transitions is crude, and those within an ion's own shell, which colour many such crystals, are missing. Its magnetic order, with its orbitals, has less symmetry than the given structure, and so adds to any difference between polarisations. Domains, or warmth, would average that part out.", "The onsets share the error of HSE06's gap. In our tests on 44 magnetic insulators of 3d metals, HSE06 missed the measured gap, mostly an edge of absorption, by 0.7 eV on average, and was usually too wide.", "The remaining notes are on the crystal's structure and ground state.", "In our tests on oxides of divalent Mn or Ni, the gap in r²SCAN with a U was mostly too narrow, by up to 1.8 eV.", "r²SCAN+U can choose the wrong magnetic order, or give one to a crystal that really has none."], "caution": "The crystal's structure or ground state is in some doubt; see the notes after the results.", "structure": {"cell": {"a": 11.075, "b": 3.377, "c": 8.339, "beta": 120.73}, "sites": [["K", "4i", 0.1586, 0, 0.1313], ["Li", "4i", 0.3375, 0, 0.5547], ["Mn", "4i", 0.0447, 0, 0.6832], ["O", "4i", 0.1626, 0, 0.5586], ["O", "4i", 0.4685, 0, 0.1935]], "relaxed_in": "r²SCAN+U (U = 1.7 eV on Mn)", "starting_structure": "a calculated one from the Materials Project"}, "values": {"refractive_index_at_long_wavelengths": 1.79, "electronic_permittivity": 3.21, "refractive_index_at_589_nm": 1.83, "refractive_index_at_589_nm_by_polarisation": {"along a": 1.82, "at 3° from b": 1.84, "nearly perpendicular to the ab plane": 1.84}, "birefringence_at_long_wavelengths": 0.023, "birefringence_at_589_nm": 0.026, "abbe_number": 25, "onset_of_direct_absorption_at_1_per_μm_eV": 3.43, "onset_above_band_gap_eV": 0.14, "onset_of_direct_absorption_at_10_per_μm_eV": 5.35, "direct_absorption_at_589_nm_per_μm": 0, "efficiency_of_an_ideal_solar_cell_0.5_μm_thick_by_direct_absorption_percent": 1.7}, "ground_state": {"method": "r²SCAN+U", "program": "dft", "energy_above_hull_meV_per_atom": 0, "magnetic_order": "antiferromagnetic"}, "notes_on_the_results": {"notes": ["Every transition is moved up by 0.82 eV, which makes the least direct gap 3.28 eV, as in HSE06. That is also its band gap.", "The transition across r²SCAN+U's least direct gap is weak: its Kane energy 2|p|²/m is 0.41 eV, as a mean over polarisations. The first transition at that point whose mean Kane energy is 1 eV or more lies 2.28 eV higher.", "Some polarisation reaches 1 per μm at 3.31 eV, and at 3.68 eV all of them do, a spread of 0.37 eV. The first polarisation lies nearly perpendicular to the ac plane and the last at 55° from a, 88° apart.", "Up to 10 eV, the mean ε₂, smoothed, has peaks of 2.9 at 6.0 eV and 3.6 at 7.9 eV.", "The remaining notes are on the crystal's structure and ground state.", "Learned potentials relaxed some other structures of this formula and put them higher, and DFT didn't calculate them, so one may still be lower."]}, "run_times": {"this_property": ["HSE06 single point with band energies (20 atoms, 36 k-points, bands at 7 k-points, spin-polarised): 51 s on 16 vCPUs (AMD EPYC).", "r²SCAN+U single point with independent-particle optics, 2 runs (20 atoms, 168 k-points, spin-polarised): 41 s (1 k-point for the optics, 49 empty bands) and 26 min (79 empty bands) on 16 vCPUs (AMD EPYC).", "Together these used 7.4 vCPU-hours."]}}